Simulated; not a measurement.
{"formula": "Ta2Pt9Zn", "space_group": "P4/mmm", "property": "orbital make-up of the electronic states", "method": {"name": "r²SCAN, with Löwdin's projections of the states", "program": "our DFT code", "known_error": "In our tests on 61 crystals, our DFT code and VASP agreed within 0.05 eV on a centre and 1 point on a share nine times in ten, but another choice of orbitals often changes a share by 10 to 60% of itself, and typically moves a centre by 0.1 eV, or by 0.3 for an early metal's d and 0.7 for a metal's p."}, "notes": ["Our DFT code projects the states on free atoms' orbitals, made orthogonal by Löwdin's method, and our own script averages over energy, so counts and shares are approximate.", "A shell's centre is the mean energy of the middle 80% of its filled states, over all its element's atoms, and its marks are the means around their 10% and 90% points. Its count includes its share of the bonds, so a formally empty shell has one too.", "In our tests against measurement (in arXiv:1505.05245 and arXiv:2007.11150), r²SCAN put the d states of Zn and Cd 1.6 to 3.2 eV too high.", "Energies are from the Fermi level, and states are counted down to −12 eV, or −17 for Ta 5d and Zn 3d. A shell may have gaps between its marks, so its centre is a mean and needn't be a level. Weight in a distant band can pull a mark far out, and the centre too.", "Densities of states are of both spins, and are converged to about 5%, except beside narrow peaks and in dips. Those at the Fermi level are averaged over about 0.1 eV, so beside a steep edge they take in its tail.", "The rest of the states lies in shells that aren't named, such as most elements' outer s, or in no orbital, as between the atoms. Most metals' empty p shells aren't projected on, so their neighbours' counts and shares take in part of that weight.", "These states are calculated without spin–orbit coupling, which would split Pt 5d and Ta 5d."], "structure": {"cell": {"a": 3.96, "c": 11.774}, "sites": [["Ta", "2g", 0, 0, 0.3245], ["Pt", "1c", 0.5, 0.5, 0], ["Pt", "2e", 0, 0.5, 0.5], ["Pt", "2h", 0.5, 0.5, 0.3347], ["Pt", "4i", 0, 0.5, 0.1692], ["Zn", "1a", 0, 0, 0]], "relaxed_in": "r²SCAN", "starting_structure": "a calculated one from the Alexandria database"}, "values": {"filled_shells": {"Ta 5d": {"electrons_per_atom": 3.8, "centre_eV": -4.63, "lower_mark_eV": -7.3, "upper_mark_eV": -1.8}, "Pt 5d": {"electrons_per_atom": 9.0, "centre_eV": -4.2, "lower_mark_eV": -6.8, "upper_mark_eV": -1.6}, "Zn 3d": {"electrons_per_atom": 10.0, "centre_eV": -7.6, "lower_mark_eV": -7.9, "upper_mark_eV": -6.5}}, "states_at_the_fermi_level_per_eV_per_atom": 0.091, "mean_states_per_eV_per_atom_in_ranges_from_the_fermi_level": {"−1.5 to 0 eV": 0.47, "−0.3 to 0 eV": 0.13, "0 to 0.3 eV": 0.22, "0 to 1.5 eV": 0.85}, "shares_at_the_fermi_level_percent": {"Pt 5d": 47, "Ta 5d": 26, "the rest": 26}, "states_at_the_fermi_level_per_eV_per_atom_of_its_element": {"Ta 5d": 0.14, "Pt 5d": 0.057, "Zn 3d": 0.0}}, "ground_state": {"method": "r²SCAN", "program": "our DFT code", "energy_above_hull_meV_per_atom": 16, "magnetic_order": "none"}, "notes_on_the_results": {"notes": ["Within 1.5 eV of the Fermi level the density of states, per eV and atom and averaged over about 0.1 eV, is highest (1.30) at +1.10 eV. Within 1.5 eV of the Fermi level it is lowest (0.082) at −0.05 eV."]}, "run_times": {"this_property": ["Our DFT code, r²SCAN single point with density of states (12 atoms, 243 k-points, 1,734-point k-mesh for the density of states): 22 s on 16 vCPUs (AMD EPYC)."]}}